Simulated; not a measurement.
{"formula": "CdSbP", "space_group": "C2", "property": "orbital make-up of the electronic states", "method": {"name": "r²SCAN+rVV10, with Löwdin's projections of the states", "program": "our DFT code", "known_error": "In our tests on 61 crystals, our DFT code and VASP agreed within 0.05 eV on a centre and 1 point on a share nine times in ten, but another choice of orbitals often changes a share by 10 to 60% of itself, and typically moves a centre by 0.1 eV, or by 0.3 for an early metal's d and 0.7 for a metal's p."}, "notes": ["Our DFT code projects the states on free atoms' orbitals, made orthogonal by Löwdin's method, and our own script averages over energy, so counts and shares are approximate.", "A shell's centre is the mean energy of the middle 80% of its filled states, over all its element's atoms, and its marks are the means around their 10% and 90% points. Its count includes its share of the bonds, so a formally empty shell has one too.", "In our tests against measurement (in arXiv:1505.05245 and arXiv:2007.11150), r²SCAN put the d states of Zn and Cd 1.6 to 3.2 eV too high.", "Energies are from the valence-band top, and states are counted down to −17 eV. A shell may have gaps between its marks, so its centre is a mean and needn't be a level. Weight in a distant band can pull a mark far out, and the centre too.", "The shares of the highest filled and the lowest empty state are means over any states that are degenerate with them. Those within 0.3 eV can differ, since a flatter band nearby can outweigh that state.", "These states are calculated without spin–orbit coupling, which would split Sb 5p."], "caution": "Some of these results are doubtful; see the notes after them.", "structure": {"cell": {"a": 4.75, "b": 11.494, "c": 6.212, "beta": 111.72}, "sites": [["Cd", "2a", 0, 0, 0], ["Cd", "2b", 0, 0.3053, 0.5], ["Sb", "4c", 0.0273, 0.6653, 0.7815], ["P", "4c", 0.1934, 0.358, 0.1681]], "relaxed_in": "r²SCAN+rVV10", "starting_structure": "a calculated one from the Alexandria database"}, "values": {"filled_shells": {"Cd 4d": {"electrons_per_atom": 10.0, "centre_eV": -8.82, "lower_mark_eV": -9.2, "upper_mark_eV": -8.4}, "Sb 5s": {"electrons_per_atom": 1.8, "centre_eV": -8.85, "lower_mark_eV": -11.6, "upper_mark_eV": -3.8}, "Sb 5p": {"electrons_per_atom": 3.6, "centre_eV": -2.62, "lower_mark_eV": -7.3, "upper_mark_eV": -0.6}, "P 3p": {"electrons_per_atom": 3.8, "centre_eV": -3.38, "lower_mark_eV": -8.2, "upper_mark_eV": -0.9}}, "shares_within_0.3_eV_of_the_valence_band_top_percent": {"Sb 5p": 59, "P 3p": 26, "Sb 5s": 6, "Cd 4d": 2, "the rest": 8}, "shares_within_0.3_eV_of_the_conduction_band_bottom_percent": {"P 3p": 15, "Sb 5s": 7, "Sb 5p": 7, "Cd 4d": 1, "the rest": 71}, "shares_of_the_highest_filled_state_percent": {"Sb 5p": 74, "Sb 5s": 12, "P 3p": 7, "the rest": 6}, "shares_of_the_lowest_empty_state_percent": {"P 3p": 16, "Sb 5s": 7, "Sb 5p": 3, "Cd 4d": 1, "the rest": 73}}, "ground_state": {"method": "r²SCAN+rVV10", "program": "our DFT code", "energy_above_hull_meV_per_atom": 64, "magnetic_order": "none"}, "notes_on_the_results": {"notes": ["The rest of the states lies in shells that aren't named, such as most elements' outer s, or in no orbital, as between the atoms. At the conduction-band bottom it is so large that the named shells are a poor description. Most metals' empty p shells aren't projected on, so their neighbours' counts and shares take in part of that weight.", "The remaining notes are on the crystal's structure and ground state.", "In r²SCAN+rVV10, a gap as narrow as this crystal's is often half the real one, or less."]}, "run_times": {"this_property": ["Our DFT code, r²SCAN+rVV10 single point with density of states (6 atoms, 245 k-points, 1,960-point k-mesh for the density of states): 38 s on 16 vCPUs (AMD EPYC)."]}}